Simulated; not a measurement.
{"formula": "BiCoFeO5", "space_group": "Pbam", "property": "relaxed structure and formation energy", "method": {"name": "r²SCAN+U (U = 2.3 eV on Co and 2.5 eV on Fe)", "program": "dft", "known_error": "On oxides and halides with a U in our tests, it missed measured formation enthalpies by 0.03 eV per atom and volumes by 1% on average. Its competing phases and elements may have used any of our builds. Put on one zero, their energies agreed within 0.13 meV per atom in nine of ten, but about one magnetic run in fifty ended in another state."}, "notes": ["A learned potential took the relaxation's first steps, and DFT finished it. No distortion of lower symmetry was looked for, except any that an order of spins or orbitals brings, so the crystal may be unstable against one.", "The values with spin–orbit coupling rest on a further run, with no atom moved and the spins started along c. All the others leave it out. In our tests on four compounds of Pb, formation energies lay 0.12 eV per atom below measured enthalpies on average without the coupling, and 0.03 below with it.", "The hull is built from a list of measured and predicted phases of these elements, in the same method. Most of those were relaxed by a learned potential and then loosely by DFT, which in a few left the potential's cell as it was.", "The energies of the metals with a U, and of O₂, F₂ and Cl₂, each have a shift that is fitted to measured formation enthalpies.", "A label such as O1 counts that element's sites, in the structure's order.", "The formation energy is relative to rhombohedral Bi, Co's fitted energy, Fe's fitted energy and O₂'s fitted energy.", "Our list of phases has no other structure of this formula, so none was compared.", "r²SCAN+U can choose the wrong magnetic order, or give one to a crystal that really has none."], "caution": "Some of these results are doubtful; see the notes after them.", "structure": {"cell": {"a": 7.372, "b": 8.444, "c": 5.729}, "sites": [["Bi", "4g", 0.151, 0.3335, 0], ["Co", "4e", 0, 0, 0.2508], ["Fe", "4h", 0.1207, 0.6483, 0.5], ["O", "4f", 0, 0.5, 0.2758], ["O", "4g", 0.1552, 0.0627, 0], ["O", "4h", 0.1433, 0.0756, 0.5], ["O", "8i", 0.1156, 0.8016, 0.2461]], "relaxed_in": "r²SCAN+U (U = 2.3 eV on Co and 2.5 eV on Fe)", "before_relaxation": {"source": "a guess, made by putting other elements into another crystal's structure, and relaxing or resizing it with learned potentials", "space_group": "Pbam", "cell": {"a": 7.401, "b": 8.421, "c": 5.686}, "sites": [["Bi", "4g", 0.1543, 0.3286, 0], ["Co", "4e", 0, 0, 0.2562], ["Fe", "4h", 0.1117, 0.6461, 0.5], ["O", "4f", 0, 0.5, 0.2883], ["O", "4g", 0.1553, 0.0529, 0], ["O", "4h", 0.153, 0.0681, 0.5], ["O", "8i", 0.1048, 0.7925, 0.2546]]}}, "values": {"formation_energy_eV_per_atom": -1.335, "energy_above_hull_meV_per_atom": 29, "band_gap_eV": 0.0, "states_at_fermi_level_per_eV_per_atom": 0.17, "unenhanced_sommerfeld_coefficient_mJ_per_K2_per_mol_of_atoms": 0.39, "density_g_per_cm3": 7.52, "volume_Å3_per_atom": 11.14, "magnetic_order": "antiferromagnetic", "kind_of_order_is_decided_in_this_method": true, "net_moment_μB_per_formula_unit": 0.0, "formation_energy_with_spin_orbit_eV_per_atom": -1.273, "band_gap_with_spin_orbit_eV": 0.0, "states_at_fermi_level_with_spin_orbit_per_eV_per_atom": 0.17, "dimensions_of_bonding": 3, "is_polar": false, "nearest_neighbours_Å": {"Fe–O": 1.85, "Co–O": 1.88, "Bi–O": 2.24}, "neighbours": {"Bi": "8 O at 2.24 to 2.67 Å", "Co": "6 O (2 at 1.88, 2 at 1.89 and 2 at 1.91 Å) [CoO₆ octahedron, angles 82 to 98°]", "Fe": "5 O (1 at 1.85, 2 at 1.95 and 2 at 2.00 Å) [FeO₅ square pyramid]", "O1": "2 Fe at 2.00 Å (100° apart) and 2 Bi at 2.39 Å", "O2": "2 Co at 1.91 Å (97° apart) and 2 Bi at 2.29 and 2.41 Å", "O3": "1 Fe at 1.85 Å and 2 Co at 1.89 Å", "O4": "1 Co at 1.88 Å, 1 Fe at 1.95 Å (Co–O–Fe 126°) and 2 Bi at 2.24 and 2.67 Å"}, "shortest_distances_of_other_pairs_Å": {"Co–Co": 2.85, "Fe–Fe": 3.07, "Bi–Co": 3.26, "Co–Fe": 3.38, "Bi–Fe": 3.5, "Bi–Bi": 3.59}, "lowest_mixture_of_other_formulas": [{"formula": "BiO2", "space_group": "C2/c", "share_of_atoms": 0.375, "formation_energy_eV_per_atom": -1.199, "structure_is_from": "the Materials Project"}, {"formula": "Fe2O3", "space_group": "R-3c", "share_of_atoms": 0.312, "formation_energy_eV_per_atom": -1.703, "structure_is_from": "the Materials Project"}, {"formula": "Co3O4", "space_group": "Fd-3m", "share_of_atoms": 0.292, "formation_energy_eV_per_atom": -1.309, "structure_is_from": "the Materials Project"}, {"formula": "O2", "share_of_atoms": 0.021}], "energy_above_that_mixture_meV_per_atom": 29}, "notes_on_the_results": {"notes": ["The states at the Fermi level are averaged over about 0.1 eV. Its bands overlap so little that this average may be what gives it most of them, so they and the Sommerfeld coefficient are only rough.", "Through its 8 O, Bi shares edges with 3 Bi, 4 Co and 2 Fe, and corners with 2 Bi and 4 Fe. Through its 6 O, Co shares edges with 4 Bi and 2 Co, and corners with 4 Fe. Through its 5 O, Fe shares edges with 2 Bi and 1 Fe, and corners with 4 Bi and 4 Co.", "The relaxed crystal is itself among the listed phases, one built by analogy with a form of BiMnFeO₅.", "Occupations of the d shells' natural orbitals, out of 1 for each spin, with U = 2.3 eV on Co and 2.5 eV on Fe: Co, 0.99, 0.96 × 2, 0.37, 0.34 in both spins; Fe, majority 0.99 × 4, 0.97 and minority 0.27, 0.23, 0.17, 0.12, 0.09.", "The electrons with a U may settle in several states, and this is the lowest that a search found in this cell.", "Any gap is under 0.05 eV, as the valence and conduction bands touch or nearly do.", "With spin–orbit coupling it has no gap, as the valence and conduction bands touch. Without it there is none, as they touch.", "The crystal comes out as a metal with its U, which suits insulators: a U favours moments, and an order of charges or orbitals that would open a gap can be missed."]}, "run_times": {"relaxation_and_ground_state": ["The learned potential PET-OMat, first guess at the structure, which DFT may not use (32 atoms): 10 s on 4 vCPUs (AMD EPYC).", "r²SCAN+U single point, 5 runs (32 atoms): from 25 s (72 k-points, light settings) to 52 s (24 k-points, spin-polarised) on 4 vCPUs (AMD EPYC), summing to 3.0 min.", "r²SCAN+U single point, 55 runs (spin-polarised): from 13 s to 5.1 min (both of those: 32 atoms, 72 k-points, light settings) on 16 vCPUs, summing to 70 min.", "r²SCAN+U search for the lowest filling of the orbitals, 3 runs (spin-polarised, light settings): from 2.4 min (64 atoms, 4 k-points) to 13 min (32 atoms, 8 k-points) on 4 vCPUs (AMD EPYC), summing to 27 min.", "r²SCAN+U relaxation, 9 runs (spin-polarised): from 63 s (32 atoms, 120 k-points, 7 steps) to 8.0 min (32 atoms, 120 k-points, 13 steps) on 16 vCPUs (AMD EPYC), summing to 40 min.", "r²SCAN+U single point, 4 runs (32 atoms, 72 k-points, spin-polarised, light settings): 11 to 27 min each on 16 vCPUs (AMD EPYC), summing to 67 min.", "r²SCAN+U single point (64 atoms, 45 k-points, spin-polarised, light settings): 20 min on 32 vCPUs (AMD EPYC).", "r²SCAN+U single point, with its SCF unconverged (64 atoms, 45 k-points, spin-polarised, light settings): 5.8 min on 16 vCPUs (AMD EPYC).", "r²SCAN+U single point with band energies, 3 runs (64 atoms, 120 k-points, spin-polarised): from 3.1 min (bands at 34 k-points) to 4.1 min (bands at 90 k-points) on 16 vCPUs (AMD EPYC), summing to 11 min.", "r²SCAN+U single point with density of states (64 atoms, 36 k-points, 288-point k-mesh for the density of states, spin-polarised): 3.1 min on 16 vCPUs (AMD EPYC).", "r²SCAN+U+SOC single point with density of states (64 atoms, 36 k-points, 288-point k-mesh for the density of states): 70 min on 32 vCPUs (Intel Xeon).", "r²SCAN+U+SOC single point with band energies (64 atoms, 36 k-points, bands at 15 k-points): 5.7 min on 16 vCPUs (AMD EPYC).", "Together these used 104 vCPU-hours."]}}